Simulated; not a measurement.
{"formula": "RbCuTiS3", "space_group": "P2_1/m", "property": "spin–orbit splittings at the band edges", "method": {"name": "r²SCAN with spin–orbit coupling", "program": "dft", "known_error": "In our tests on 11 semiconductors with no atom heavier than tellurium, r²SCAN's split-off energies were typically 5% under the measured ones (in Carrier and Wei, arXiv:cond-mat/0403409), while its gaps are usually too narrow, and its spin splittings have had only one test against measurement (Sakano et al., arXiv:1205.3005)."}, "notes": ["The bands, and so the gap, were made self-consistent with spin–orbit coupling, with no atom moved.", "The crystal has an inversion, which with time reversal keeps every level twofold, so no band's spins are split.", "Coordinates of k are in the reciprocal axes of the conventional cell.", "The remaining notes are on the crystal's structure and ground state.", "r²SCAN puts Cu's and Ag's filled d levels too high, so such a compound's gap is typically 0.6 to 1.1 eV too narrow, and can close."], "structure": {"cell": {"a": 8.505, "b": 3.639, "c": 9.284, "beta": 114.5}, "sites": [["Rb", "2e", 0.2347, 0.25, 0.2592], ["Cu", "2e", 0.0819, 0.25, 0.6054], ["Ti", "2e", 0.6859, 0.25, 0.1606], ["S", "2e", 0.129, 0.25, 0.8623], ["S", "2e", 0.5228, 0.25, 0.8636], ["S", "2e", 0.7768, 0.25, 0.44]], "relaxed_in": "r²SCAN", "starting_structure": "a calculated one from the Alexandria database"}, "values": {"r²SCAN_gap_without_the_coupling_eV": 0.31, "r²SCAN_gap_with_the_coupling_eV": 0.31, "valence_top_at": "Γ", "conduction_bottom_at": "zone-boundary point k = (0, 0, 0.5)", "valence_spin_splitting_meV": 0, "valence_spin_splitting_coefficient_α_eV_Å": 0, "conduction_spin_splitting_meV": 0, "conduction_spin_splitting_coefficient_α_eV_Å": 0}, "ground_state": {"method": "r²SCAN", "program": "dft", "energy_above_hull_meV_per_atom": 7, "magnetic_order": "none"}, "notes_on_the_results": {"notes": ["Without the coupling, neither edge is a threefold level that lies clear of the other bands, so no split-off energy is given."]}, "run_times": {"this_property": ["r²SCAN+SOC single point with band energies (12 atoms, 60 k-points, with a search for the band edges over many further k-points): 14 s on 16 vCPUs (Intel Xeon)."]}}